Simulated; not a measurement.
{"title": "A matched pair for the selective deposition of Mo: MoO₂Cl₂, with BuSH as the inhibitor, on Mo(110) and on SnO₂", "precursor": "MoO₂Cl₂ [dichlorodioxomolybdenum]", "inhibitor": "BuSH [butanethiol]", "co-reactant": "H₂ [hydrogen]", "series": ["Selective deposition: MoO₂Cl₂ [dichlorodioxomolybdenum], after BuSH [butanethiol], on two surfaces. The first is bare Mo(110), and the second is each member in turn"], "method": "Plane-wave PAW DFT, on periodic slabs. Learned potentials quenched any glass and proposed the poses and paths, and r²SCAN+rVV10 refined the lowest, so it gives the structures, bond lengths and charges. The other functionals' energies are single points on those structures, with hybrids only where the slab has a gap. A lower pose or path may exist, and only a few sorts of first reaction were searched. On a layer those were up to three sorts at what is left of the surface, and one attack on the inhibitor.", "known_errors": "Such calculations failed our test of whether they predict a measured selectivity. A kinetic rule, which we fixed beforehand, turned their energies into a call of growth on one surface, on the other, or with no selectivity. It was right for 22 of 50 published cases (44%), where always saying “no selectivity” is right for 25. Of the 25 selective cases it got 6 and had 3 backwards, and it called 9 of the other 25 selective. Where all the functionals agreed it was right for 19 of 38. On 24 further cases it got 11, as does that same guess. This tests the slabs, the energies and that rule together, and says nothing of any one energy's accuracy. The simpler comparisons of rates that are given here weren't tested themselves, and neither they nor the methods' agreement should be read as a forecast of whether or where a film grows. Each surface is one small, ideal patch, which is taken to stay as it is. A rate is that of the most reactive site that was found, however scarce, so a face with few such sites can seem as reactive as one with many. Steps, grain boundaries, dirt, later reactions, the precursor's decomposition in the gas and the growth of nuclei are left out, so a ratio of first steps' rates isn't a film's selectivity. This method's transition states missed our check against measurements: r²SCAN+rVV10 put 18 of 19, mostly of small molecules on silicon and metals, lower against the gas than experiments do, and was off by 0.38 eV on average (76% of their mean size, or 3.7 decades in a rate at 250 °C), and rev-vdW-DF2 by 0.30 eV (59%). A second check judged r²SCAN+rVV10's mean errors by pass marks that we fixed beforehand. Its measurements are mostly of small molecules, and its desorptions mostly of weakly bound ones, near 200 K. The 55 free-energy barriers to desorption from metals were 22% off, mostly too high, which passes, but is no better than guessing one value for all (rev-vdW-DF2 was 30% off, mostly too low, and misses). Without Au and Ag r²SCAN+rVV10's error is 32%, which would miss. The 31 on bare oxides and graphite were 18% off, which passes (rev-vdW-DF2 was 29% off, and misses). The 20 prefactors of desorption were 1.5 decades off, mostly too high, which only just passes, but is no better than guessing one value for all. The 16 free-energy barriers to a first reaction on metals were 26% off, mostly too low, which misses (rev-vdW-DF2 was 26% off, mostly too low, and misses). The 14 free-energy barriers to a layer's decomposition on metals were 51% off, mostly too high, which misses, and is no better than guessing one value for all (rev-vdW-DF2 was 50% off, and misses). The worst was four times too high, in a perfect layer that left its fragments no free site, and 3 more layers gave no value. The 10 chances that a precursor reacts at a collision were 4.2 decades off, too high in 8, which misses, and is no better than guessing one value for all (rev-vdW-DF2 was 4.0 decades off, too high in 8, and misses). About half of those references are our estimates from the dose that saturates a face, whereas the calculation is for its best site. The 12 chances that H₂ or CH₄ reacts at a collision with a metal were 1.6 decades off, too high in 12, which passes (rev-vdW-DF2 was 1.0 decades off, too high in 10, and passes). The 43 full layers' densities were 27% off, which misses. On metals the outcome was right for 42 of 43 molecules that react on heating, and 18 of 27 that leave whole, which misses. Another 5 of its slowest cases hadn't ended. No rate was checked for a precursor of Mo, Ru or Hf, on a native oxide, or for any precursor on a layer.", "definitions": "Energies are electronic ones, in eV, with no zero-point term. A binding energy, a top and a reaction energy count from the surface and the molecule apart, and are negative where they lie lower. A reaction's top is its highest saddle, or what stands in for one, and its products may lie higher still. Its barrier is that top above the whole molecule's bound state, as it's given. No barrier was searched between that state and the gas or a path's start, so the desorption barrier is taken as the binding's size. A reaction's values are those of the site where its path was followed, and its product may lie lower at another. A table of the fastest reaction's rates takes each method's own fastest at each temperature. But on a layer each reaction's way in from the gas was followed too, and gives the top where it's the harder step. A layer's loss counts from the intact layer, with any co-reactant apart. It's that of one of the better-held molecules, so a weaker one may go sooner, and the last ones later. A method that has no value for it is given r²SCAN+rVV10's in the fates. Those and the uptakes are a freshly dosed layer's, before any co-reactant. A star marks what is bound to the surface, and ·H a molecule or ligand that has taken up a hydrogen.", "rates": {"about": "Rates are by transition-state theory, from each named method's energies on r²SCAN+rVV10's structures, with a value for each temperature. The spread is the range of the methods' logarithms. rev-vdW-DF2 and optB88-vdW are close kin, so their agreement shows little. Gases are ideal, with their translation, rigid rotation, symmetry number and spin. Calculated vibrations are r²SCAN+rVV10's harmonic ones, of the whole molecule and of the surface's light atoms that it engages. A small imaginary one counts as real, and any under 50 cm⁻¹ is raised to that. Vibrations from the clean face are r²SCAN+rVV10's harmonic ones for the same sort of state without the inhibitor, so they leave out any entropy that crowding takes. Estimated vibrations come from a rule of ours, which turns a gas's rigid motions into soft vibrations and is fitted to calculated ones, so their prefactors are only typical ones. On 919 calculated states, most of them outside that fit, it misses the free energy's thermal part by 12% on average (about 13-fold in a rate at 280 °C), and by far more with bulky ligands, so it's shifted to match a like calculated state where there is one. Every site is taken to cover 0.2 nm², to match the calculated one, to ignore its neighbours and to trap each molecule that strikes it while it's empty. Desorption follows from that by detailed balance. “At once” marks a constant over kT/h, about 10¹³ s⁻¹, where this theory fails and no spread is given. A reaction's rate is how fast an unreacted site is converted for good, if that were its only reaction. A product can fall back until its by-product leaves, or until a further step uses it up, which is assumed to take a second. Only the time that a site spends unreacted is counted, unless a reaction's note says otherwise, so a rate can exceed that step's. A reaction with no barrier, whose product lies below the bound molecule, is taken straight from the gas, with no wait as that molecule, so its rate is an upper limit. A layer's group that leaves as a molecule counts as lost only once it's in the gas. An H atom that splits off an arriving molecule on a metal is assumed not to return. The rate includes the wait for a molecule, so it can't exceed the collisions, and methods that all reach that limit may still differ on the barrier. Tunnelling, other conformers and a weakly bound molecule's free gliding are left out, so the spread isn't the whole error. These are single steps on an ideal face, and not rates of growth.", "celsius": [250, 400, 550], "pressures_Pa": {"inhibitor": 100, "co-reactant": 100}}, "surfaces": {"Mo(110)": {"is": "bare Mo(110)", "work_function_eV": {"r²SCAN+rVV10": 4.74}}, "SnO₂": {"is": "hydroxylated rutile SnO₂(110), with 4.7 terminal OH and 4.7 bridging OH per nm²", "note": "Binding on this face changes with the number of layers. On the bare slab, split water is bound about 0.1 eV (6%) more weakly than with five or six.", "slab's_band_edges_from_the_vacuum_eV": {"r²SCAN+rVV10": {"highest_filled": -7.49, "lowest_empty": -5.2}, "HSE06-D3(BJ)": {"highest_filled": -8.39, "lowest_empty": -5.0}}}}, "precursor_on_the_clean_surfaces": {"Mo(110)": {"cell": "1.12 nm², 64 atoms before the gas, 3×3 k-points and 540 eV", "doubts": ["Some of these results are doubtful; see the notes after them."], "whole_molecule": {"held_by": "4 bonds between its Mo and the face's Mo, 4 bonds between its O and the face's Mo and 5 bonds between its Cl and the face's Mo", "shortest_distances_Å": {"its Mo to the face's Mo": 2.39, "its O to the face's Mo": 1.91, "its Cl to the face's Mo": 2.51}, "its_most_stretched_bond": "Mo–Cl, by 27%", "bader_charge_of_the_bound_molecule_e": -2.42, "binding_energy_eV": {"r²SCAN+rVV10": -5.06, "rev-vdW-DF2": -4.54, "optB88-vdW": -4.52, "spread": "0.54 eV (11%)"}, "vibrations": "calculated", "desorption": {"log10_prefactor_per_second_at_400_C": 17.6, "log10_rate_constant_per_second": {"r²SCAN+rVV10": [-30.1, -19.5, -12.7], "rev-vdW-DF2": [-25.1, -15.5, -9.5], "optB88-vdW": [-24.9, -15.4, -9.4], "spread": [5.2, 4.1, 3.3]}}}, "fastest_reaction_by_r²SCAN+rVV10_at_400_C": {"equation": "MoO₂Cl₂ → MoO₂Cl* + Cl*", "doubts": ["Some of these results are doubtful; see the notes after them."], "sort": "scission of its Mo–Cl bond", "bader_charge_of_the_gas's_atoms_at_its_end_e": -2.71, "vibrations": "calculated", "notes_on_the_results": {"doubts": ["No barrier was found on the path to its product, so its rate is an upper limit.", "Its reaction energy is that of a lower form of the product, to which no way was calculated."]}}, "other_reactions": [{"equation": "MoO₂Cl₂ → MoOCl* + O* + Cl*, in which further bonds part too", "doubts": ["Some of these results are doubtful; see the notes after them."], "notes_on_the_results": {"doubts": ["Another proposed path, which might be lower, came to nothing in DFT.", "One of its bonds parts where no saddle was located, so its saddle is that of another stage.", "Bonds other than its own changed too, and the energies include that."]}}], "notes_on_the_results": {"doubts": ["The bound molecule has a bond far longer than in the gas (Mo–Cl, by 27%), so it's only loosely called whole.", "The single point of the bound molecule has a force of 0.18 eV/Å, where the run that made its structure had 0.02. That run had no spin, and the single point has moments."]}}, "SnO₂": {"cell": "1.29 nm², 180 atoms before the gas, 1×1 k-points and 540 eV", "whole_molecule": {"held_by": "2 bonds between its Mo and the face's O, 1 hydrogen bond between its O and the face's H and 1 hydrogen bond between its Cl and the face's H", "shortest_distances_Å": {"its Mo to the face's O": 2.19, "its O to the face's H": 1.54, "its Cl to the face's H": 2.38}, "its_most_stretched_bond": "Mo–Cl, by 6%", "bader_charge_of_the_bound_molecule_e": -0.12, "binding_energy_eV": {"r²SCAN+rVV10": -1.04, "rev-vdW-DF2": -0.68, "optB88-vdW": -0.87, "HSE06-D3(BJ)": -1.14, "ωB97M-V": -1.08, "spread": "0.46 eV (44%)"}, "vibrations": "calculated", "desorption": {"log10_prefactor_per_second_at_400_C": 17.4, "log10_rate_constant_per_second": {"r²SCAN+rVV10": [8.6, 10.6, 11.8], "rev-vdW-DF2": [12.1, "at once", "at once"], "optB88-vdW": [10.2, 11.9, 12.8], "HSE06-D3(BJ)": [7.6, 9.8, 11.1], "ωB97M-V": [8.2, 10.2, 11.5], "spread": [4.5, null, null]}}}, "fastest_reaction_by_r²SCAN+rVV10_at_400_C": {"equation": "O–H* + MoO₂Cl₂ → O–MoO₂Cl* + HCl", "sort": "exchange of its Cl with the face's O–H", "lengths_at_its_top_Å": {"O–H, parting": 1.4, "H–Cl, forming": 1.44, "Mo–O, forming": 1.95}, "reaction_energy_with_the_by_product_in_the_gas_eV": {"r²SCAN+rVV10": -0.32, "rev-vdW-DF2": -0.11, "optB88-vdW": -0.24, "HSE06-D3(BJ)": -0.5, "ωB97M-V": -0.42, "spread": "0.39 eV (122%)"}, "desorption_barrier_of_the_by_product_eV": {"r²SCAN+rVV10": 0.29, "rev-vdW-DF2": 0.18, "optB88-vdW": 0.25, "HSE06-D3(BJ)": 0.24, "ωB97M-V": 0.22, "spread": "0.11 eV (38%)"}, "vibrations": "calculated", "log10_prefactor_per_second_at_400_C": 13.4}, "other_reactions": [{"equation": "O–H* + MoO₂Cl₂ → O–MoOCl₂(OH)*", "doubts": ["Some of these results are doubtful; see the notes after them."], "r²SCAN+rVV10": {"reaction_energy_eV": -1.16}, "notes_on_the_results": {"doubts": ["At 400 °C its product mostly falls back.", "Its top is that of an earlier step, on the one way that DFT traced back from its path's start, and another way might be lower.", "Its reaction energy is that of a lower form of the product, to which no way was calculated."]}}, {"equation": "MoO₂Cl₂ → MoO₂Cl₂*, with new covalent bonds", "no_result": "DFT followed it, but its top, its product or its rate was unsound, so its values are left out. As calculated it wasn't clearly faster than those that are given, though it might be."}]}}, "inhibitor_on_the_clean_surfaces": {"Mo(110)": {"cell": "1.12 nm², 64 atoms before the gas, 3×3 k-points and 510 eV", "whole_molecule": {"held_by": "2 bonds between its S and the face's Mo", "shortest_distances_Å": {"its S to the face's Mo": 2.42}, "bader_charge_of_the_bound_molecule_e": -0.24, "binding_energy_eV": {"r²SCAN+rVV10": -2.05, "rev-vdW-DF2": -1.85, "optB88-vdW": -1.84, "spread": "0.21 eV (10%)"}, "vibrations": "calculated", "desorption": {"log10_prefactor_per_second_at_400_C": 17.8, "log10_rate_constant_per_second": {"r²SCAN+rVV10": [-0.9, 3.3, 5.9], "rev-vdW-DF2": [1.0, 4.8, 7.1], "optB88-vdW": [1.1, 4.9, 7.2], "spread": [2.0, 1.6, 1.3]}}}, "fastest_reaction_by_r²SCAN+rVV10_at_400_C": {"equation": "BuSH → C₄H₉S* + H*", "sort": "a reaction in which its S–H bond parts", "lengths_at_its_top_Å": {"S–H, parting": 1.41}, "bader_charge_of_the_gas's_atoms_at_its_end_e": -1.1, "vibrations": "calculated and estimated", "log10_prefactor_per_second_at_400_C": 12.4}, "other_reactions": [{"equation": "BuSH → SBu* + H*, by S–H scission"}, {"equation": "BuSH → C₄H₉S* + H*, by C–H scission"}]}, "SnO₂": {"cell": "1.29 nm², 180 atoms before the gas, 1×1 k-points and 540 eV", "whole_molecule": {"held_by": "1 hydrogen bond between its S and the face's H", "shortest_distances_Å": {"its S to the face's H": 2.29}, "bader_charge_of_the_bound_molecule_e": 0.05, "binding_energy_eV": {"r²SCAN+rVV10": -0.67, "rev-vdW-DF2": -0.6, "optB88-vdW": -0.8, "HSE06-D3(BJ)": -0.71, "spread": "0.20 eV (30%)"}, "vibrations": "calculated", "desorption": {"log10_prefactor_per_second_at_400_C": 16.9, "log10_rate_constant_per_second": {"r²SCAN+rVV10": [11.7, 12.9, "at once"], "rev-vdW-DF2": [12.4, "at once", "at once"], "optB88-vdW": [10.5, 12.0, 12.8], "HSE06-D3(BJ)": [11.3, 12.6, "at once"], "spread": [1.9, null, null]}}}, "fastest_reaction_by_r²SCAN+rVV10_at_400_C": {"equation": "OH* + BuSH → SBu* + H₂O", "sort": "condensation of its S–H with the face's O–H group", "lengths_at_its_top_Å": {"S–H, parting": 1.9, "H–O, forming": 1.02, "Sn–S, forming": 3.11}, "reaction_energy_with_the_by_product_in_the_gas_eV": {"r²SCAN+rVV10": -0.14, "rev-vdW-DF2": -0.15, "optB88-vdW": -0.26, "HSE06-D3(BJ)": -0.37, "spread": "0.23 eV (164%)"}, "the_same_with_the_product_settled_to_a_lower_form_which_the_rates_do_not_use_eV": {"r²SCAN+rVV10": -0.26, "rev-vdW-DF2": -0.26, "optB88-vdW": -0.36, "HSE06-D3(BJ)": -0.49, "spread": "0.23 eV (88%)"}, "desorption_barrier_of_the_by_product_eV": {"r²SCAN+rVV10": 0.58, "rev-vdW-DF2": 0.52, "optB88-vdW": 0.56, "HSE06-D3(BJ)": 0.55, "spread": "0.06 eV (10%)"}, "vibrations": "calculated", "log10_prefactor_per_second_at_400_C": 11.3}}}, "inhibitor_layers": {"Mo(110)": {"form": "a layer of C₄H₉S from BuSH, held by S–Mo bonds (BuSH → C₄H₉S* + ½ H₂)", "molecules_in_the_cell": 9, "molecules_per_nm2": 5.9, "height_Å": 7.8, "bonds_to_the_face": {"S–Mo": {"for_each_molecule": 3.0, "mean_Å": 2.52}}, "share_of_the_face_hidden_from_above": 1.0, "widest_opening_from_above_Å": 0.0, "widest_opening_with_one_missing_Å": 0.5, "energy_of_adding_the_first_eV": {"r²SCAN+rVV10": -3.02, "rev-vdW-DF2": -2.81, "optB88-vdW": -2.8, "spread": "0.22 eV (7%)"}, "loss_by_heat": {"equation": "C₄H₉S* → C₄H₉* + S*", "doubts": ["Some of these results are doubtful; see the notes after them."], "vibrations": "calculated and estimated", "notes_on_the_results": {"doubts": ["By r²SCAN+rVV10 at 400 °C its product mostly falls back, so its rate of crossing is an upper limit on its decomposing by this path.", "In C₄H₉S* → C₄H₉* + S* nothing was followed to the gas. Its products were reached by no joined path, and may still lie far above their lowest places. So the molecule may decompose nearly as fast as it crosses that top.", "Its reaction energy is that of a lower form of the product, to which no way was calculated.", "The layer is crowded, in that its weakest molecule gains 0.7 eV less than a lone one in r²SCAN+rVV10. Any one molecule's loss can relieve that, so a fast loss may only thin the layer."]}}, "loss_by_H₂": {"equation": "C₄H₉S* + H₂ → BuSH + H*", "doubts": ["Some of these results are doubtful; see the notes after them."], "reaction_energy_with_the_by_product_in_the_gas_eV": {"r²SCAN+rVV10": 1.88, "rev-vdW-DF2": 1.78, "optB88-vdW": 2.0, "spread": "0.22 eV (12%)"}, "vibrations": "calculated", "log10_rate_per_molecule_per_second": {"r²SCAN+rVV10": [-10.2, -4.6, -2.1], "rev-vdW-DF2": [-7.8, -3.8, -1.6], "optB88-vdW": [-9.7, -5.4, -2.9], "spread": [2.4, 1.6, 1.3]}, "notes_on_the_results": {"doubts": ["Its saddle is that of one stage of the reaction, and wasn't joined to the reactants and the product, so a higher one may lie on the way.", "The saddle relaxes back to a split H₂, whose energy is known only in r²SCAN+rVV10. The other methods' rates shift that by their median difference in 35 like losses on this face.", "This is of H₂'s binding. No bound state of the whole molecule was found.", "The layer is crowded, in that its weakest molecule gains 0.7 eV less than a lone one in r²SCAN+rVV10. Any one molecule's loss can relieve that, so a fast loss may only thin the layer."]}}}, "SnO₂": {"form": "a layer of C₄H₉S from BuSH, held by S–Sn bonds, in place of some of the face's OH (BuSH + OH* → C₄H₉S* + H₂O)", "molecules_in_the_cell": 4, "molecules_per_nm2": 3.1, "bonds_to_the_face": {"S–Sn": {"for_each_molecule": 1.0, "mean_Å": 2.48}}, "share_of_the_face_hidden_from_above": 0.9, "widest_opening_from_above_Å": 1.3, "widest_opening_with_one_missing_Å": 4.3, "face's_protons_left_in_the_cell": {"O–H": 8}, "energy_of_adding_the_first_eV": {"r²SCAN+rVV10": -0.26, "rev-vdW-DF2": -0.27, "optB88-vdW": -0.37, "HSE06-D3(BJ)": -0.49, "spread": "0.23 eV (88%)"}, "notes_on_the_results": {"doubts": ["By r²SCAN+rVV10 this form wouldn't be taken up in 100 s at 100 Pa and then stay for a second, between 100 and 300 °C, so the layer may not form."]}}}, "precursor_on_a_full_layer": {"SnO₂": "It wasn't calculated, since this layer isn't shown to stay at any of these temperatures, by any of the methods."}, "precursor_on_a_layer_with_one_molecule_missing": {"Mo(110)": {"note": "These take the layer as given, though r²SCAN+rVV10 doesn't show it to stay at 250 or 400 or 550 °C.", "cell": "1.54 nm², with 200 atoms in the slab and its layer, 2×2 k-points and a cutoff of 540 eV", "doubts": ["Some of these results are doubtful; see the notes after them."], "not_searched": ["The products of scission of its Mo–Cl bond didn't keep their bonds as DFT relaxed them."], "whole_molecule": {"held_by": "the charge that it has traded with the surface, with no bond or hydrogen bond, going by distances", "shortest_distances_Å": {"its Mo to an inhibitor's H": 3.21}, "height_of_its_Mo_above_the_undisturbed_layer's_highest_heavy_atom_Å": 1.0, "bader_charge_of_the_bound_molecule_e": -0.6, "binding_energy_eV": {"r²SCAN+rVV10": -1.08, "rev-vdW-DF2": -0.75, "optB88-vdW": -0.92, "spread": "0.33 eV (31%)"}, "vibrations": "estimated", "desorption": {"log10_prefactor_per_second_at_400_C": 16.4, "log10_rate_constant_per_second": {"r²SCAN+rVV10": [7.4, 9.4, 10.7], "rev-vdW-DF2": [10.6, 11.9, 12.7], "optB88-vdW": [8.9, 10.6, 11.6], "spread": [3.2, 2.5, 2.0]}}}, "notes_on_the_results": {"doubts": ["The whole precursor binds more strongly once it has entered between the inhibitors, which is listed as a reaction.", "The bound precursor is partly or wholly an ion, with no bond to the face or the layer. Such ions repel, so this binding holds only for about one to a cell, and doesn't show that they would fill the sites. No hybrid checked that transfer of charge, which semilocal functionals tend to overstate."]}}, "SnO₂": "It wasn't calculated, since this layer isn't shown to stay at any of these temperatures, by any of the methods."}, "run_times": {"about": "Measured hours of all the calculations that this pair draws on, most of which other records share. A card is a GPU.", "programs": ["dft", "dft", "PET-MAD-S 1.6.0", "dft-python", "simple-dftd3 1.7"], "r²SCAN+rVV10": {"core_hours": 2129.91}, "rev-vdW-DF2": {"core_hours": 283.5}, "optB88-vdW": {"core_hours": 316.73}, "HSE06-D3(BJ)": {"core_hours": 87.88}, "ωB97M-V": {"core_hours": 211.58}, "searches, and other runs": {"core_hours": 762.45, "card_hours": 0.26}}}